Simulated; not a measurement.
{"title": "Diffusion of Ru through ZrSi₂, by Zr vacancies", "series": ["Guests in ZrSi₂, on the Zr site", "Ru in silicides, on a metal's site"], "method": "Plane-wave PAW DFT in our DFT code, in a neutral periodic cell of the ideal crystal, of fixed size, at 0 K, with no zero-point energy or spin–orbit coupling. The learned potential PET-MAD-S 1.6 proposed starting structures, and gives none of the values. r²SCAN relaxed them with quicker settings: a 2×2×2 k-mesh, a smearing of 0.2 eV, coarser grids, larger cores for a host's late metals, and plane waves that fade out around 390 eV. r²SCAN's energies are single points at those structures, on a 5×5×5 mesh (interpolated from a coarser one) with that cutoff at 450 eV and a search for lower electronic and magnetic states, and are extrapolated from a smearing of 0.1 eV to none. PBEsol, RPBE and optB86b-vdW gave single points on the coarse mesh, with spin only where r²SCAN has moments and with those structures stretched to each one's own lattice, and take r²SCAN's correction for the mesh.", "search": "The potential found 42 forms and tried 174 paths between them. r²SCAN then made 33 relaxations, screened the saddles that could matter by single points, and made 27 climbing-image elastic bands, from bent starts. No saddle's vibrations were calculated. The search allows one vacancy, within 6.6 Å of the guest, and at most one host atom on a wrong site, so it leaves out clusters of vacancies. This is diffusion through the perfect lattice, while in a real film grain boundaries are often much faster.", "definitions": "The migration barrier is the highest saddle of the lowest path found on which the guest can travel without end, over the defect's lowest form. The pair has to travel as a whole, so the vacancy must also get round the guest, or leave it and come back. A binding energy is positive where the two attract. The activation energies are the highest saddle over the lone guest on its site, with and without the cost of making the vacancy, and hold at low temperature while few guests are paired. But where a vacancy costs less than the binding energy, most guests on these sites are paired in equilibrium, so the one with equilibrium vacancies counts from the pair, and equals the migration barrier. Clusters aren't allowed for. A guest that prefers another sort of site has to pay that difference too. A removed host atom goes to a reservoir at either of two limits. Each is where the host meets that pure element (hexagonal close-packed Zr; diamond-cubic Si) or, if that comes first, where the other element's vacancies cost nothing. Each method has its own limits, which are named as in r²SCAN. These are outer bounds, which ignore antisites, the host's other compounds and any that the guest would form. A relaxation volume is by how much the defect would swell the crystal at a fixed shape (which the bulk modulus also assumes), and directions are on the conventional cell's three axes.", "known_errors": "Against measurements, the main method's activation energies with equilibrium vacancies, taken at a pure element's chemical potential or midway between the two and not at these records' narrower limits, were 51% off on average (2.25 eV, and at worst 101% too high, for Mo in MoSi₂) for 10 cases in TiC, ZrC, NbC, NiAl, MoSi₂, TiSi₂, CoSi₂ and TiN, and 9 were too high. That misses our mark for the values. The other functionals erred alike. The cell's size and the search's limits explain a part. The rest, which wasn't tested, is probably that real samples are off stoichiometry, and diffuse by clusters of defects or along boundaries. So diffusion in a real film may be many decades faster. The barrier wasn't checked apart from the other terms. In tests, a final mesh 1.6 times as dense moved 9 barriers by 0.01 eV on average (0.4% of their size, and 0.03 eV at most), and 21 vacancies' formation energies by 0.03 eV on average (1.4% of their size, and 0.13 eV at most). Cells of twice the size moved 14 barriers by 0.09 eV on average (3.0% of their size, and 0.39 eV at most), and 12 vacancies' formation energies by 0.07 eV on average (2.3% of their size, and 0.29 eV at most). VASP in our DFT code's place moved 7 barriers by 0.01 eV on average (0.3% of their size, and 0.02 eV at most), and 4 vacancies' formation energies by 0.01 eV on average (0.3% of their size, and 0.02 eV at most). The search can miss a lower path or form. Of 53 routes that a test searched again, twice as hard and with other potentials, 4 ended with a saddle or a resting form over 0.1 eV lower, and 2 with one that much higher, by up to 23% of the barrier. Binding energies are less sure in proportion. The denser mesh moved 7 of them by 0.03 eV on average (9% of their size, and 0.06 eV at most), and the larger cells moved 10 by 0.04 eV (10%, and 0.14 eV at most).", "host": {"name": "ZrSi₂", "structure": "ZrSi₂ type (C49)", "space_group": "Cmcm (63)", "r²SCAN lattice constants, Å": [3.688, 14.868, 3.666], "r²SCAN bulk modulus, GPa": 133, "supercell": "120 sites, at least 13.93 Å from their images", "formation energy, eV per atom": {"r²SCAN": -0.66, "PBEsol": -0.76, "RPBE": -0.63, "optB86b-vdW": -0.67}, "r²SCAN mean Bader charges, e": {"Zr": 1.44, "Si": -0.72}, "r²SCAN chemical potentials, in eV from the pure elements'": {"Zr-rich (where Si vacancies cost nothing)": {"Zr": -0.4, "Si": -0.79}, "Si-rich": {"Zr": -1.99, "Si": 0.0}}}, "values": {"migration barrier, eV": {"r²SCAN": 3.66, "PBEsol": 3.7, "RPBE": 3.47, "optB86b-vdW": 3.53}, "vacancy's formation energy, eV": {"against pure Zr": {"r²SCAN": 3.59, "PBEsol": 3.58, "RPBE": 3.28, "optB86b-vdW": 3.44}, "Zr-rich (where Si vacancies cost nothing)": {"r²SCAN": 3.19, "PBEsol": 3.58, "RPBE": 3.05, "optB86b-vdW": 3.44}, "Si-rich": {"r²SCAN": 1.61, "PBEsol": 1.3, "RPBE": 1.39, "optB86b-vdW": 1.43}}, "activation energy with equilibrium vacancies, eV": {"Zr-rich (where Si vacancies cost nothing)": {"r²SCAN": 6.67, "PBEsol": 7.18, "RPBE": 6.36, "optB86b-vdW": 6.89}, "Si-rich": {"r²SCAN": 5.09, "PBEsol": 4.9, "RPBE": 4.7, "optB86b-vdW": 4.88}}, "binding energy of the lowest pair, eV": {"r²SCAN": 0.17, "PBEsol": 0.1, "RPBE": 0.17, "optB86b-vdW": 0.08}, "activation energy at a fixed concentration of vacancies, eV": {"r²SCAN": 3.49, "PBEsol": 3.6, "RPBE": 3.31, "optB86b-vdW": 3.45}, "the path's highest hop that moves the guest": {"in which": "an atom of Zr moves 2.18 Å, an atom of Si moves 1.43 Å and the guest moves 1.27 Å", "its top over the lowest pair, eV": {"r²SCAN": 3.66, "PBEsol": 3.7, "RPBE": 3.47, "optB86b-vdW": 3.53}}, "directions": "That barrier is for travel along [1 0 0] or any equivalent. A vacancy that goes further than 6.6 Å from the guest wasn't tried, and might open more directions at that barrier.", "migration barrier within the (0 1 0) plane or any equivalent (an upper bound), eV": {"r²SCAN": 3.89, "PBEsol": 4.0, "RPBE": 3.69, "optB86b-vdW": 3.78}, "migration barrier in all three dimensions (an upper bound), eV": {"r²SCAN": 5.23, "PBEsol": 5.16, "RPBE": 4.87, "optB86b-vdW": 5.11}, "agreement": "r²SCAN, PBEsol, RPBE and optB86b-vdW put the migration barrier from 3.47 to 3.70 eV, a spread of 6% of r²SCAN's value."}, "rates": {"about": "Each is log₁₀ of a rate in s⁻¹, as ν exp(−E/kT) with that functional's energy. ν is 4.9 THz, the frequency in a sine-shaped well of the limiting hop's r²SCAN height, length and mass. That leaves out the entropy and the number of equivalent hops, which can add two or more decades, and an error of 0.1 eV is 0.75 decades at 400 °C.", "one pair's passages over the highest saddle": {"100 °C": {"r²SCAN": -36.7, "PBEsol": -37.3, "RPBE": -34.2, "optB86b-vdW": -35.0}, "400 °C": {"r²SCAN": -14.7, "PBEsol": -15.0, "RPBE": -13.3, "optB86b-vdW": -13.8}, "800 °C": {"r²SCAN": -4.5, "PBEsol": -4.7, "RPBE": -3.6, "optB86b-vdW": -3.9}}}, "the lowest form, in r²SCAN": {"form": "The guest lies off the sites, 1.91 Å from the nearest. Empty sites: Zr (2.9 Å from the guest), Zr (4.6 Å from the guest).", "guest's nearest atoms' distances, Å": {"Si": [2.27, 2.27, 2.28, 2.3, 2.37]}, "guest's Bader charge, e": -1.92, "guest's Bader volume, Å³": 20.8, "guest's moment, μB": 0.0, "relaxation volume, Å³": -2.7, "atoms around the guest (x y z from it, Å)": "Si -2.11 0.82 -0.06; Si 2.11 0.82 -0.06; Si 0.00 0.87 -2.11; Si 0.00 -2.30 -0.05; Si 0.00 1.32 1.97; Zr 1.89 -1.39 1.81; Zr -1.89 -1.39 1.81; Zr 1.87 -1.41 -1.93; Zr -1.87 -1.41 -1.93"}, "the highest saddle, in r²SCAN": {"on a hop in which": "an atom of Zr moves 2.18 Å, an atom of Si moves 1.43 Å and the guest moves 1.27 Å", "guest's nearest atoms' distances, Å": {"Si": [2.26, 2.34, 2.36, 2.49, 2.67, 2.75, 2.93]}, "guest's Bader charge, e": -1.09, "guest's Bader volume, Å³": 18.4, "guest's moment, μB": 0.0, "relaxation volume, Å³": 0.4, "atoms around the guest (x y z from it, Å)": "Si -1.77 0.68 1.23; Si 0.53 -1.24 -1.92; Si 2.01 0.54 1.12; Si 0.24 -2.17 1.18; Si -1.50 -2.10 -0.68; Si -1.60 2.12 -0.70; Si -1.48 0.55 -2.47; Si 1.99 2.06 -0.72; Zr 0.19 -0.12 3.06; Zr 0.20 2.97 1.12; Si 2.00 0.61 -2.58"}, "path": {"about": "Energies here are r²SCAN's with the quicker settings, over form A, which is the lowest with the final ones. These hops can be repeated without end, and each round advances the guest by 1.84 Å along [1 0 0] on average.", "forms": {"A": {"energy, eV": 0.0, "form": "The guest lies off the sites, 1.91 Å from the nearest. Empty sites: Zr (2.9 Å from the guest), Zr (4.6 Å from the guest)."}, "B": {"energy, eV": 0.25, "form": "The guest lies off the sites, 1.93 Å from the nearest. Empty sites: Zr (2.9 Å from the guest), Zr (4.6 Å from the guest)."}, "C": {"energy, eV": 0.38, "form": "The guest lies off the sites, 0.74 Å from the nearest. Empty sites: Zr (0.7 Å from the guest), Zr (4.3 Å from the guest)."}, "D": {"energy, eV": 3.54, "form": "The guest lies off the sites, 0.78 Å from the nearest. Empty or shared sites: Zr (0.8 Å from the guest), Si (3.5 Å from the guest), Zr (5.5 Å from the guest), Zr (5.5 Å from the guest). An atom of Si lies off the sites, 2.32 Å from the guest. An atom of Zr (4.7 Å from the guest) lies off the sites, 2.53 Å from an atom of Si."}, "E": {"energy, eV": 0.38, "form": "The guest lies off the sites, 1.99 Å from the nearest. Empty sites: Zr (2.9 Å from the guest), Zr (2.9 Å from the guest)."}}, "hops": [{"from": "B", "to": "C", "in which": "the guest moves 2.67 Å", "top, eV": 1.97}, {"from": "C", "to": "D", "in which": "an atom of Zr moves 2.18 Å, an atom of Si moves 1.43 Å and the guest moves 1.27 Å", "top, eV": 3.62}, {"from": "D", "to": "C", "in which": "an atom of Zr moves 2.18 Å, an atom of Si moves 1.43 Å and the guest moves 1.27 Å", "top, eV": 3.62}, {"from": "C", "to": "E", "in which": "the guest moves 2.57 Å", "top, eV": 2.79}, {"from": "E", "to": "C", "in which": "the guest moves 2.19 Å", "top, eV": 2.47}, {"from": "C", "to": "B", "in which": "the guest moves 2.67 Å", "top, eV": 1.97}]}, "run_times": ["r²SCAN relaxation of the perfect supercell, in our DFT code (120 atoms): 83 s on 16 vCPUs (AMD EPYC).", "r²SCAN single points at the full cutoff, on the fine mesh with a search for lower electronic states, and on the coarse mesh, in our DFT code, 10 runs (119 to 120 atoms): 28 to 40 s each on one H100.", "single points in PBEsol, RPBE, optB86b-vdW, in our DFT code, 4 runs (119 to 120 atoms): 11 to 33 s each on one H100.", "relaxations of a reference crystal or molecule in each functional, in our DFT code, 8 runs (2 to 8 atoms): 6 to 79 s each on 8 vCPUs (AMD EPYC).", "a search for forms and paths with the learned potential PET-MAD-S 1.6, which only proposes structures (119 atoms): 3,132 s on 8 vCPUs (AMD EPYC).", "a stretch of the search for the lowest path, which is many r²SCAN relaxations and elastic bands, in our DFT code (119 atoms): 664 s on one H100.", "a search for single sites' forms with the learned potential PET-MAD-S 1.6, which only proposes structures, 2 runs (119 to 120 atoms): 114 to 249 s each on 4 vCPUs (Intel Xeon).", "r²SCAN relaxations of one site, in our DFT code, 2 runs (119 to 120 atoms): 194 to 412 s each on 8 vCPUs (AMD EPYC, AMD EPYC 9755)."]}